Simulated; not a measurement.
{"formula": "La2RuAgIn", "space_group": "P2_1/m", "property": "orbital make-up of the electronic states", "method": {"name": "r²SCAN, with Löwdin's projections of the states", "program": "our DFT code", "known_error": "In our tests on 61 crystals, our DFT code and VASP agreed within 0.05 eV on a centre and 1 point on a share nine times in ten, but another choice of orbitals often changes a share by 10 to 60% of itself, and typically moves a centre by 0.1 eV, or by 0.3 for an early metal's d and 0.7 for a metal's p."}, "notes": ["Our DFT code projects the states on free atoms' orbitals, made orthogonal by Löwdin's method, and our own script averages over energy, so counts and shares are approximate.", "A shell's centre is the mean energy of the middle 80% of its filled states, over all its element's atoms, and its marks are the means around their 10% and 90% points. Its count includes its share of the bonds, so a formally empty shell has one too.", "Energies are from the Fermi level, and states are counted down to −12 eV, or −17 for La 5d, In 5s and In 5p. A shell may have gaps between its marks, so its centre is a mean and needn't be a level. Weight in a distant band can pull a mark far out, and the centre too.", "Densities of states are of both spins, and are converged to about 5%, except beside narrow peaks and in dips. Those at the Fermi level are averaged over about 0.1 eV, so beside a steep edge they take in its tail.", "The rest of the states lies in shells that aren't named, such as most elements' outer s, or in no orbital, as between the atoms. Most metals' empty p shells aren't projected on, so their neighbours' counts and shares take in part of that weight.", "The d shell of La is wide enough to take in part of the neighbours' states, so its weight in the filled states and at the Fermi level can be too high.", "The f shell of La is empty in the free atom, so its count is mixed in from other states, and its weight in the filled states and at the Fermi level depends much on the projection.", "These states are calculated without spin–orbit coupling, which would split In 5p."], "structure": {"cell": {"a": 7.954, "b": 4.176, "c": 8.378, "beta": 109.69}, "sites": [["La", "2e", 0.0345, 0.25, 0.2384], ["La", "2e", 0.6523, 0.25, 0.382], ["Ru", "2e", 0.1127, 0.25, 0.6301], ["Ag", "2e", 0.6702, 0.25, 0.8082], ["In", "2e", 0.3397, 0.25, 0.9555]], "relaxed_in": "r²SCAN", "starting_structure": "a calculated one from the Alexandria database"}, "values": {"filled_shells": {"La 5d": {"electrons_per_atom": 2.1, "centre_eV": -1.96, "lower_mark_eV": -4.3, "upper_mark_eV": -0.4}, "La 4f": {"electrons_per_atom": 0.2, "centre_eV": -1.56, "lower_mark_eV": -3.3, "upper_mark_eV": -0.3}, "Ru 4d": {"electrons_per_atom": 7.4, "centre_eV": -1.99, "lower_mark_eV": -2.9, "upper_mark_eV": -0.9}, "Ag 4d": {"electrons_per_atom": 9.7, "centre_eV": -5.08, "lower_mark_eV": -5.4, "upper_mark_eV": -4.7}, "In 5s": {"electrons_per_atom": 1.2, "centre_eV": -5.62, "lower_mark_eV": -7.6, "upper_mark_eV": -1.7}, "In 5p": {"electrons_per_atom": 2.1, "centre_eV": -2.42, "lower_mark_eV": -5.8, "upper_mark_eV": -0.4}}, "states_at_the_fermi_level_per_eV_per_atom": 0.59, "mean_states_per_eV_per_atom_in_ranges_from_the_fermi_level": {"−1.5 to 0 eV": 0.72, "−0.3 to 0 eV": 0.59, "0 to 0.3 eV": 0.68, "0 to 1.5 eV": 0.75}, "shares_at_the_fermi_level_percent": {"La 5d": 39, "In 5p": 18, "Ru 4d": 15, "La 4f": 5, "In 5s": 2, "Ag 4d": 1, "the rest": 19}, "states_at_the_fermi_level_per_eV_per_atom_of_its_element": {"La 5d": 0.58, "La 4f": 0.073, "Ru 4d": 0.46, "Ag 4d": 0.036, "In 5s": 0.062, "In 5p": 0.53}}, "ground_state": {"method": "r²SCAN", "program": "our DFT code", "energy_above_hull_meV_per_atom": 44, "magnetic_order": "none"}, "notes_on_the_results": {"notes": ["Within 1.5 eV of the Fermi level the density of states, per eV and atom and averaged over about 0.1 eV, is highest (1.04) at −1.30 eV. Within 1.5 eV of the Fermi level it is lowest (0.53) at −0.80 eV."]}, "run_times": {"this_property": ["Our DFT code, r²SCAN single point with density of states (10 atoms, 225 k-points, 1,296-point k-mesh for the density of states): 53 s on 16 vCPUs (AMD EPYC)."]}}